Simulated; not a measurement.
{"formula": "WTe2", "space_group": "Pmn2_1", "property": "a first look at the phonon spectrum and its stability", "method": {"name": "harmonic phonons in a learned potential, starting from the crystal as relaxed in r²SCAN+rVV10", "program": "the learned potential PET-OMAD", "settings": {"potential": "PET-OMAD"}, "run_in": "PET-OMAD", "by_quantity": ["standard entropy: PET-OMAD, harmonic, on a structure that the potential relaxed and DFT didn't, at 298 K", "heat capacity: PET-OMAD, harmonic, at constant volume, on a structure that the potential relaxed and DFT didn't, at 298 K", "highest phonon at Γ without LO–TO splitting: PET-OMAD, harmonic, on a structure that the potential relaxed and DFT didn't"], "in_general": "The potential, and not DFT, relaxes the crystal. Force constants come from moving each atom in a supercell. A potential has no electric fields or spins, so the LO–TO splitting is missing. In PET-MAD, 14 of 217 non-magnetic crystals known at room temperature have imaginary modes, and nine in ten of the stable ones' entropies lie within 8% of measured ones (CRC Handbook; Robie and Hemingway, 1995). The potential gives the forces, and no DFT is run. Our own scripts relax the crystal, and find the force constants and frequencies at the calculated wavevectors. phonopy interpolates, and the scripts sum over its modes.", "caveats": ["PET-OMAD learned no dispersion forces, so the low modes that move whole layers, chains or molecules are unsure."]}, "notes": ["Dispersion: every mode's frequency in cm⁻¹ along three lines from Γ, in the reciprocal axes of the conventional cell, up to the wave that doubles the primitive cell. A point with * is interpolated."], "caution": "Some of these results are doubtful; see the notes after them.", "values": {"has_no_imaginary_phonon_by_a_learned_potential": true, "lowest_optical_phonon_at_Γ_(negative_if_imaginary)_by_a_learned_potential_in_cm⁻¹": 4, "highest_phonon_at_Γ_without_the_LO_shift_by_a_learned_potential_in_cm⁻¹": 231, "lowest_phonon_among_the_waves_that_double_the_cell_(negative_if_imaginary)_by_a_learned_potential_in_cm⁻¹": 2, "most_imaginary_phonon_(negative_or_0_if_there_is_none)_by_a_learned_potential_in_cm⁻¹": 0, "top_of_the_phonon_spectrum_by_a_learned_potential_in_cm⁻¹": 231, "mean_phonon_frequency_by_a_learned_potential_in_cm⁻¹": 132, "ratio_of_the_lowest_phonon_gap's_upper_edge_to_its_lower_(1_if_there_is_no_gap)_by_a_learned_potential": 1, "zero-point_energy_by_a_learned_potential_in_meV_per_atom": 24.6, "vibrational_entropy_at_298_K_by_a_learned_potential_in_J/(K·mol_of_atoms)": 39.2, "harmonic_heat_capacity_at_298_K_by_a_learned_potential_in_J/(K·mol_of_atoms)": 24.0}, "structure": {"cell": {"a": 3.5, "b": 6.278, "c": 14.383}, "sites": [["W", "2a", 0, 0.0565, 0], ["W", "2a", 0, 0.5882, 0.4853], ["Te", "2a", 0, 0.1921, 0.3914], ["Te", "2a", 0, 0.3144, 0.8481], ["Te", "2a", 0, 0.6603, 0.0938], ["Te", "2a", 0, 0.8453, 0.6371]], "relaxed_in": "r²SCAN+rVV10", "starting_structure": "a calculated one from the Materials Project"}, "notes_on_the_results": {"notes": ["Harmonic phonons in the learned potential PET-OMAD, which learned PBEsol, from moving each atom in a supercell at least 13 Å across. The potential itself relaxed the crystal, to 25.32 Å³ per atom, and every value here is for that structure, which DFT didn't relax. PET-OMAD learned no dispersion forces, so the low modes that move whole layers, chains or molecules are unsure.", "Stability: no mode is imaginary at the wavevectors that were calculated, and the interpolation finds none between them, though it can miss a weak instability to a uniform strain. But the mode of 2 cm⁻¹ at q = (0, 0, 1/2) is within the calculation's noise of zero, and so might be imaginary. Here q is in the reciprocal axes of the conventional cell.", "At Γ the optical modes are at 4, 25, 27, 75, 81, 82, 83, 103 (×2), 111, 112, 114, 114, 122, 128, 129, 129, 131, 133, 149 (×2), 151, 154, 169, 170, 178, 179, 198, 199, 210, 211, 229 and 231 cm⁻¹. No mode elsewhere is higher.", "On the zone's boundary, where a wave doubles the cell, the lowest mode at each point is 2 cm⁻¹ at q = (0, 0, 1/2), 38 cm⁻¹ at q = (0, 1/2, 0), 39 cm⁻¹ at q = (0, 1/2, 1/2), 62 cm⁻¹ at q = (1/2, 1/2, 0), 62 cm⁻¹ at q = (1/2, 1/2, 1/2), 65 cm⁻¹ at q = (1/2, 0, 0) and 67 cm⁻¹ at q = (1/2, 0, 1/2). The softest has 58% of its kinetic energy on Te and 42% on W, and moves the atoms mostly along b.", "The spectrum has no gap wider than 6 cm⁻¹.", "The mean frequency is 132 cm⁻¹. By element it is 143 for W and 127 for Te. At 298 K the root-mean-square displacement along one axis, averaged over all directions, is 0.088 Å for W and 0.097 Å for Te. No displacement here counts as a value, and each may be far off, since they rest on a mode that is too near zero beside the calculation's noise.", "The zero-point energy is 24.6 meV per atom, and the vibrational free energy, with it, is −41 meV per atom at 298 K, −193 at 600 K and −455 at 1000 K. At 298 K the entropy is 39.2 and the heat capacity at constant volume 24.0 J/(K·mol of atoms), which is 96% of 3R. These leave out anharmonicity, thermal expansion and any part of the electrons or spins.", "Along (ζ, 0, 0), ζ = 0: 0 (×3), 4, 25, 27, 75, 81, 82, 83, 103 (×2), 111, 112, 114, 114, 122, 128, 129, 129, 131, 133, 149 (×2), 151, 154, 169, 170, 178, 179, 198, 199, 210, 211, 229, 231; ζ = 1/4*: 33, 41, 56, 59, 59, 62, 82, 82, 93, 97, 113, 115, 118, 118, 119, 122, 126, 128, 138, 138, 139, 139, 141, 144, 169, 170, 170, 172, 181, 181, 201, 202, 203, 204, 219, 220; ζ = 1/2: 65 (×2), 69 (×2), 77 (×2), 81 (×2), 107 (×2), 110 (×2), 111 (×2), 113 (×2), 146 (×2), 147 (×2), 152 (×2), 154 (×2), 174 (×2), 174 (×2), 188 (×2), 189 (×2), 209 (×2), 210 (×2).", "Along (0, ζ, 0), ζ = 0: as above; ζ = 1/4*: 11, 26, 29, 38, 52, 53, 67, 73, 77, 79, 102, 104, 110, 111, 112, 113, 114, 119, 122, 124, 139, 142, 150, 150, 156, 158, 169, 170, 173, 174, 199, 199, 210, 211, 229, 230; ζ = 1/2: 38, 39, 47, 50, 57, 58, 62, 62, 87, 87, 103, 103, 105, 106, 108, 109, 114 (×2), 115, 117, 144, 144, 150, 151, 161, 161, 167, 167, 168, 168, 199 (×2), 211, 211, 229, 229.", "Along (0, 0, ζ), ζ = 0: as above; ζ = 1/4*: 1, 3, 9, 10, 23, 24, 76, 80, 83, 83, 103 (×2), 112, 112, 113, 114, 123, 126, 130, 130, 131, 132, 149 (×2), 151, 154, 169, 170, 178, 179, 198, 199, 210, 211, 230, 230; ζ = 1/2: 2 (×2), 17 (×2), 18 (×2), 78 (×2), 83 (×2), 103 (×2), 112 (×2), 113 (×2), 125 (×2), 130 (×2), 131 (×2), 149 (×2), 152 (×2), 170 (×2), 179 (×2), 199 (×2), 210 (×2), 230 (×2)."]}, "run_times": {"this_calculation": ["The learned potential PET-OMAD, relaxation, and finite-displacement phonons in a supercell (192 atoms, 72 displacements): 52 s on 4 vCPUs (AMD EPYC).", "phonopy, phonon spectrum and thermal properties from given force constants (12 atoms): 2 s on 4 vCPUs (AMD EPYC).", "phonopy, phonon dispersion from given force constants (12 atoms): 2 s on 4 vCPUs (AMD EPYC).", "Together these used 3.7 vCPU-minutes."]}}